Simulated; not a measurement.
{"formula": "SiC", "space_group": "P6_3mc", "property": "point defect", "of": {"defect": "Ge on Si's site", "site": ["Si", "2b", "1/3", "2/3", 0.2501]}, "method": {"name": "r²SCAN supercell at one k-point, searched from several starting structures in PBEsol, corrected for its size, and set against HSE06's band edges, with the energies of the states that are stable or nearly so from a larger supercell of 184 atoms", "program": "VASP 6.6.1, with our DFT code for the band edges and the permittivity, and pydefect 0.10.1 for the correction", "known_error": "This sort of defect wasn't checked systematically, but donors' levels deeper than 0.1 eV were 0.4 eV from measured ones on average, and anion vacancies' 0.6 eV; formation energies were 0.5 eV off for Schottky and Frenkel pairs, nearly all in halides, and a like calculation of neutral oxygen vacancies was 0.8 eV off; those tests had no larger supercell."}, "notes": ["An electron that might trap itself beside it wasn't sought. Only the nearest neighbours are listed, so longer bonds may be left out. An element's sites are numbered in the order in which the structure lists them. HSE06 often makes so wide a gap too narrow, by a few tenths of an eV or, in the widest, by over 2 eV, so levels may lie further from one edge or both than is given, and one just inside the true gap may be missed. The edges' error also passes into the formation energies of charged states, and of those with a shallow or localised carrier.", "The remaining notes are on the crystal's structure and ground state.", "A crystal with this formula and space group has been made, but this one began from another, predicted structure, and needn't have the same arrangement of atoms.", "The gap in r²SCAN is typically 20 to 30% too narrow, by our tests."], "caution": "The crystal's structure or ground state is in some doubt; see the notes after the results.", "values": {"host_band_gap_eV": 3.14, "stable_charges": [0], "transition_levels": [], "formation_energy_with_fermi_level_at_valence_band_top_eV": {"0": 0.84}, "formation_energy_with_fermi_level_in_mid_gap_eV": 0.84, "growth_for_these_energies": {"favours_the_defect": "most", "chemical_potentials_from_elements_at_0_K_eV": {"Ge": 0.0, "Si": -0.6}, "in_equilibrium_with": ["elemental C", "elemental Ge"]}}, "structure": {"cell": {"a": 3.078, "c": 10.076}, "sites": [["Si", "2a", 0, 0, 0], ["Si", "2b", "1/3", "2/3", 0.2501], ["C", "2a", 0, 0, 0.1874], ["C", "2b", "1/3", "2/3", 0.4381]], "relaxed_in": "r²SCAN", "starting_structure": "a calculated one from the Alexandria database"}, "ground_state": {"method": "r²SCAN", "program": "our DFT code", "energy_above_hull_meV_per_atom": 0, "magnetic_order": "none"}, "notes_on_the_results": {"notes": ["Charges from +2 to −2 were calculated, in a supercell of 96 atoms whose images lie 10.1 Å apart. There, at one mean-value k-point, away from Γ, VASP relaxed 30 defect structures with PBEsol, and then, with r²SCAN, the best at each charge that the defect held. A relaxation stops, often at its first step in the second functional, once it is predicted to gain under 4 meV more in the first or 8 meV in the second, and that gain is counted. One that runs out of steps may have up to 50 meV left. The size correction (after Kumagai and Oba) uses a static permittivity of 9.8 to 10.4 by axis. Each of two sites of Si had its own search through the charges. The numbers here are for the site Si2, on which the defect costs least in r²SCAN, to within 0.1 eV, in mid-gap.", "Aligned by the mean electrostatic potential, HSE06's valence-band top lies 0.49 eV below r²SCAN's, and its conduction-band bottom 0.04 eV above r²SCAN's, whose gap is 2.61 eV with the supercell's settings. Unless it is said below, a deep level stays put while those edges move, so its depth changes by that edge's shift.", "With r²SCAN, VASP also relaxed the states that are stable or nearly so in a larger supercell, of 184 atoms whose images lie 13.0 Å apart, and corrected them likewise. That changed their energies by 0.00 eV at 0. The results include those changes, while the structures and any other state's energy are the first cell's. Counting from the valence-band top, the first cell alone gave no level in the gap.", "The defect is neutral at every Fermi level, with no level in the gap.", "At a charge of 0, it has 4 C at 1.97 Å, where Si had 4 C at 1.89 Å.", "The levels on the other site are only for information, and are from r²SCAN's energies in the first supercell, counted from HSE06's valence-band top. On Si1 it costs 0.04 eV more in mid-gap, and has no level in the gap.", "The remaining notes are on the crystal's structure and ground state.", "Another structure of this formula is level with the crystal within the error of its estimate. The estimate rests on a stored DFT result in VASP's r²SCAN, shifted by a fit to the scale of our DFT code's r²SCAN. Only the shift depends on a structure that a learned potential relaxed."]}, "run_times": {"this_property": ["Our DFT code, r²SCAN single point (8 atoms, 192 k-points): 10 s on 4 vCPUs (Intel Xeon).", "Our DFT code, HSE06 single point with band energies (8 atoms, 192 k-points, bands at 2 k-points): 10 s on 16 vCPUs (Intel Xeon).", "Our DFT code, r²SCAN single point with band energies (8 atoms, 300 k-points, bands at 4 k-points): 7 s on 4 vCPUs (Intel Xeon).", "Our DFT code, r²SCAN DFPT Γ-point phonons, permittivity and Born charges with their ground state (8 atoms, 192 k-points, 192-point k-mesh for the density and further k-points of its own for the field's response): 13 s on 16 vCPUs (Intel Xeon).", "pydefect, finite-size charge corrections, 28 runs: 2 to 3 s each on 4 vCPUs (AMD EPYC), summing to 68 s.", "Its runs, timed or not, include those on the perfect crystal, and any on an element, but not those behind its hull of competing phases."]}}